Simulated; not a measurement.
{"formula": "Mn2CrSbO6", "space_group": "P2_1/c", "property": "magnetic ordering temperature, exchange couplings and magnons", "method": {"name": "r²SCAN+U (U = 1.7 eV on Mn and 1 eV on Cr) fit to collinear orders' energies, with a classical Monte Carlo", "program": "The DFT code and UppASD 6.0.2", "known_error": "On oxides and fluorides with a U it was mostly too low, and came within a quarter of the measured ordering temperature for 7 of 9 in our first test but only 1 of 11 in a second, where it gave 0.1 to 2 times the measured one, and it was far too high for a ferromagnetic iodide."}, "notes": ["The couplings are from the energies of collinear orders, with the relaxed crystal held. 24 runs were made, in cells of up to 40 atoms. The k-meshes have 24 to 48 points.", "The magnons are from linear spin-wave theory without anisotropy.", "The Curie–Weiss temperature is much rougher than an ordering temperature, and can have the wrong sign where couplings compete.", "A coupling's neighbours are the number of such pairs that an atom of its first site has, on average.", "With a U the couplings and magnons may still be too strong. Classical spins order too low, which can hide that in the temperature.", "The values leave out spin–orbit coupling.", "The remaining notes are on the crystal's structure and ground state.", "In our tests on oxides, the gap in r²SCAN with a U missed measured ones by 0.5 eV on average, and was about as often too wide as too narrow.", "r²SCAN+U can choose the wrong magnetic order, or give one to a crystal that really has none."], "caution": "Some of these results are doubtful; see the notes after them.", "structure": {"cell": {"a": 5.225, "b": 5.375, "c": 9.17, "beta": 124.25}, "sites": [["Mn", "4e", 0.2335, 0.0517, 0.7471], ["Cr", "2a", 0, 0, 0], ["Sb", "2d", 0.5, 0, 0.5], ["O", "4e", 0.1291, 0.1915, 0.4395], ["O", "4e", 0.2472, 0.6939, 0.4345], ["O", "4e", 0.3714, 0.0543, 0.2512]], "relaxed_in": "r²SCAN+U (U = 1.7 eV on Mn and 1 eV on Cr)", "starting_structure": "a measured one from the Crystallography Open Database"}, "values": {"neel_temperature_K": 39, "mean_field_temperature_K": 62, "curie_weiss_temperature_K": -95, "model_keeps_the_order": true, "magnon_bandwidth_meV": 11, "fastest_magnon_speed_km_per_s": 2.9, "slowest_magnon_speed_km_per_s": 0.96, "mean_spins_with_what_they_induce_μB": {"Mn": 5.0, "Cr": 3.0}, "chief_couplings": [{"pair": "Mn–Cr", "distance_Å": 3.05, "neighbours": 1, "spins": "opposed", "J_meV": -3.74}, {"pair": "Mn–Cr", "distance_Å": 3.18, "neighbours": 1, "spins": "opposed", "J_meV": -2.54}, {"pair": "Mn–Cr", "distance_Å": 3.32, "neighbours": 1, "spins": "parallel", "J_meV": -1.29}, {"pair": "Mn–Cr", "distance_Å": 3.51, "neighbours": 1, "spins": "opposed", "J_meV": -3.16}, {"pair": "Mn–Mn", "distance_Å": 3.85, "neighbours": 2, "spins": "opposed", "J_meV": -3.07}, {"pair": "Mn–Mn", "distance_Å": 3.88, "neighbours": 1, "spins": "opposed", "J_meV": -1.16}, {"pair": "Mn–Mn", "distance_Å": 5.06, "neighbours": 2, "spins": "parallel", "J_meV": -2.06}, {"pair": "Mn–Mn", "distance_Å": 5.09, "neighbours": 2, "spins": "opposed", "J_meV": -2.3}]}, "ground_state": {"method": "r²SCAN+U", "program": "dft", "energy_above_hull_meV_per_atom": 31, "magnetic_order": "antiferromagnetic"}, "notes_on_the_results": {"notes": ["They are fitted to E = −Σ J e·e over pairs of unit vectors, so a positive J favours parallel spins. There are 16 couplings, out to 5.4 Å, which take in those of longer bonds. Of the couplings, 8 are too small to tell from none, and taken as none. The fit misses the energies by 0.66 meV per spin, where those energies span 21 meV per spin. So large a misfit could hide weak couplings that matter, so the results are rough.", "All of one atom's couplings add up to: Mn +15.9, Cr +16.3 meV. In such a sum each counts as positive where it favours this order. In the model, parallel spins lie 21 meV per spin above this order, with the structure held.", "In the model this order is stable against every small turn, so no spiral, canting or other order lies lower.", "With the same couplings, quantum spins that all had one S would have mean-field and Curie–Weiss temperatures (S + 1)/S times as large as these classical ones. But the model's moments differ in size, and if the real spins do too, no such factor holds."]}, "run_times": {"this_property": ["r²SCAN+U single point, 21 runs (spin-polarised): from 10 s (20 atoms, 48 k-points) to 50 s (40 atoms, 24 k-points) on 16 vCPUs, summing to 8.5 min.", "r²SCAN+U single point, 3 runs (20 atoms, 48 k-points, spin-polarised): 44 to 97 s each on 4 vCPUs (AMD EPYC), summing to 3.5 min.", "UppASD, classical Heisenberg Monte Carlo temperature scan with the model's ground state and spin waves (12 spins and 60 couplings per cell, supercells of some thousands of spins): 44 s on 16 vCPUs (AMD EPYC).", "Together these used 2.7 vCPU-hours."]}}